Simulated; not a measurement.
{"material": "amorphous Ge₄₈Sb₁₄Te₃₈", "family": "selector and phase-change alloys", "design": {"base": "Ge", "second": "Te", "second_percent": 38, "third": "Sb", "third_percent": 14, "fourth": null, "fourth_percent": 0}, "nominal_atomic_percent": {"Ge": 48.0, "Sb": 14.0, "Te": 38.0}, "method": "One cell of this glass, which learned potentials quenched from the melt and DFT then relaxed. One cell's values scatter about the glass's. The melts were cooled under a load, which was chosen to bring six trial glasses near their measured densities. So fast a quench leaves more disorder than a real glass has, and the composition may really crystallise or unmix. VASP then calculated the cells in r²SCAN+rVV10 at one k-point, without spin. A learned potential proposes how the ions follow a strain or a field, and directions in which it slides are pinned. That can leave one cell's modulus a fifth too high. The moduli are Voigt's averages, an upper bound. Neighbours are counted within 0.4 Å of the sum of their covalent radii but not across four-membered rings, and their means are over the atoms. The mean bond length averages each kind of bond's median. The formation energy is from the elements' crystals and molecules, with no correction. The electrons' responses are plain r²SCAN's. The spectrum is of independent electrons on a finer mesh, with the empty bands raised by HSE06's shift. Tauc's line is fitted where α is 100,000 to 400,000 per cm. The index is at 1550 nm, from that spectrum alone. The index leaves out the defects' absorption, below the Tauc gap or under 0.25 eV in r²SCAN. A nearly gapless cell's index can be a fifth from the others'.", "check_against_measurements": {"summary": "Against measurements on chalcogenide films and glasses, this method's mean error, and its root-mean-square error in a change, were: density 3% low and 4% (32 cases, and 1 with no value); Young's modulus 14% low and 20% (32 cases); index 7% high and 11% (18 cases); dielectric constant κ 4% high and 24% (8 cases, and 2 with no value); Tauc gap 22% low and 29% (27 cases). Over amorphous materials of all sorts, they were 1% high and 2% for 50 bond lengths, and 1% high and 13% for 53 coordination numbers. Between like materials the Tauc gap did no better than predicting no change. There were too few cases to judge dielectric constant κ. No formation energy or thermal conductivity was compared.", "properties": {"density": {"bar": "met", "least_change_taken_as_resolved": "10%"}, "Young's modulus": {"bar": "missed, with an error in a change of 20%, against a bar of 13% and 44% for predicting no change", "least_change_taken_as_resolved": "22%"}, "refractive index": {"bar": "missed, with an error in a change of 11%, against a bar of 3.5% and 22% for predicting no change", "least_change_taken_as_resolved": "13%"}, "mean bond length": {"bar": "missed, with an error in a change of 2.7% among films, against a bar of 2% and 22% for predicting no change", "least_change_taken_as_resolved": "4%"}, "mean coordination number": {"bar": "missed, with an error in a change of 13% (15% among films), against a bar of 10% and 69% for predicting no change", "least_change_taken_as_resolved": "17%"}}, "failed": {"Tauc gap, between like materials": "an error in a change of 29%, against a bar of 9% and 24% for predicting no change"}}, "atoms_in_the_cell": {"Ge": 48, "Sb": 14, "Te": 38}, "density_g_per_cm3": 5.468, "youngs_modulus_gpa": 30.586, "mean_coordination": 3.16, "mean_bond_length_angstrom": 2.696, "formation_energy_ev_per_atom": 0.087, "refractive_index": 4.84, "tauc_gap_ev": 0.406, "bulk_modulus_gpa": 24.44, "shear_modulus_gpa": 11.842, "hse06_gap_between_levels_at_gamma_ev": 0.639, "failures": ["It gave no response to a field. Its ε∞ was very uneven or far too large, as a level in the gap can make it, and is left out."], "structure_from_the_learned_potential": {"cubic_cell_side_angstrom": 14.399, "positions_angstrom": {"Ge": [[9.318, 0.341, 3.402], [11.313, 0.668, 10.324], [6.318, 3.071, 5.446], [8.219, 4.118, 11.249], [7.577, 1.546, 8.5], [11.276, 3.328, 8.015], [8.647, 5.659, 7.43], [8.206, 10.528, 12.44], [2.432, 10.424, 1.366], [5.517, 6.585, 3.395], [1.41, 12.246, 6.634], [6.906, 3.972, 1.616], [8.703, 12.302, 10.771], [6.651, 14.062, 7.226], [13.703, 0.382, 4.94], [4.945, 13.061, 8.561], [14.376, 12.872, 10.238], [0.412, 1.874, 13.106], [5.719, 9.53, 13.596], [12.722, 11.325, 9.375], [6.323, 5.664, 8.308], [9.861, 14.226, 5.732], [1.624, 9.34, 4.958], [14.148, 4.971, 1.071], [6.911, 14.262, 2.94], [2.122, 5.74, 7.916], [9.488, 1.985, 6.999], [9.316, 7.206, 13.947], [3.285, 0.259, 9.308], [7.364, 1.77, 10.97], [1.142, 13.989, 8.372], [12.234, 7.907, 3.959], [11.624, 7.924, 0.289], [6.243, 11.99, 10.343], [11.87, 4.032, 12.082], [12.985, 1.926, 8.955], [5.124, 2.077, 12.125], [4.355, 11.899, 3.989], [0.499, 9.388, 12.721], [12.844, 1.509, 2.774], [8.265, 8.654, 4.869], [5.939, 0.703, 5.11], [12.958, 7.199, 10.152], [8.668, 3.854, 5.42], [2.224, 9.452, 8.963], [6.406, 8.223, 11.592], [5.948, 3.288, 7.841], [0.117, 1.425, 7.086]], "Sb": [[8.372, 12.17, 6.526], [3.551, 2.824, 8.774], [2.454, 2.162, 2.108], [7.159, 13.294, 0.088], [2.095, 3.087, 6.305], [10.559, 12.839, 8.86], [13.145, 11.404, 2.487], [7.377, 8.401, 1.045], [5.1, 12.06, 12.821], [0.984, 12.892, 3.91], [6.01, 5.639, 10.927], [3.546, 4.161, 11.485], [12.621, 7.155, 6.549], [10.156, 5.138, 9.624]], "Te": [[14.284, 3.472, 10.622], [3.281, 0.591, 5.191], [12.086, 4.516, 5.824], [0.497, 0.274, 1.319], [4.415, 6.882, 7.039], [11.621, 6.002, 2.235], [12.384, 9.642, 11.31], [5.473, 6.076, 0.665], [0.151, 11.559, 14.346], [3.968, 9.238, 3.587], [3.182, 8.639, 13.898], [1.103, 6.767, 5.642], [12.617, 2.912, 0.047], [13.001, 6.381, 12.806], [5.706, 1.7, 0.239], [11.123, 13.829, 1.757], [3.866, 11.271, 6.99], [12.122, 12.965, 5.918], [9.071, 8.117, 11.451], [10.427, 9.747, 3.696], [9.209, 10.894, 0.381], [7.111, 11.758, 3.857], [5.907, 9.552, 9.416], [3.995, 12.622, 1.325], [12.95, 13.96, 12.122], [2.216, 3.899, 14.234], [8.865, 0.049, 12.382], [1.853, 11.196, 11.122], [4.761, 4.0, 3.622], [0.475, 3.668, 3.446], [3.249, 0.232, 11.919], [14.259, 10.167, 7.547], [9.924, 2.846, 3.191], [8.241, 6.23, 3.619], [9.089, 4.534, 13.7], [9.627, 8.043, 7.123], [0.075, 8.783, 2.783], [1.35, 7.152, 10.208]]}}, "structure_relaxed_by_dft": {"cubic_cell_side_angstrom": 14.5, "positions_angstrom": {"Ge": [[9.42, 0.379, 3.464], [11.336, 0.749, 10.405], [6.301, 3.134, 5.506], [8.332, 4.113, 11.327], [7.557, 1.538, 8.578], [11.33, 3.238, 8.077], [8.699, 5.586, 7.506], [8.745, 10.639, 12.511], [2.305, 10.542, 1.453], [5.81, 6.869, 3.481], [1.364, 12.242, 6.612], [6.971, 4.343, 1.87], [8.63, 12.5, 10.902], [6.609, 14.154, 7.272], [13.727, 0.374, 4.949], [4.923, 13.154, 8.681], [14.27, 12.926, 10.184], [0.307, 1.872, 12.961], [6.552, 9.872, 13.353], [12.546, 11.351, 9.395], [6.342, 5.575, 8.329], [9.91, 14.325, 5.8], [1.61, 9.38, 5.181], [14.112, 4.655, 1.119], [6.998, 14.445, 2.957], [2.244, 5.816, 8.116], [9.487, 1.95, 7.087], [9.583, 7.34, 13.957], [3.193, 0.218, 9.4], [7.425, 1.746, 11.065], [1.102, 13.987, 8.364], [12.358, 7.922, 4.032], [11.945, 8.042, 0.138], [6.172, 12.003, 10.495], [11.91, 4.043, 12.081], [13.084, 1.821, 8.938], [5.154, 1.936, 12.191], [4.525, 12.013, 4.155], [0.733, 9.358, 12.925], [12.91, 1.461, 2.72], [8.324, 8.566, 4.783], [5.951, 0.759, 5.134], [13.194, 7.266, 10.244], [8.692, 3.795, 5.543], [1.981, 9.554, 8.972], [6.625, 8.256, 11.494], [5.849, 3.228, 7.922], [0.138, 1.343, 7.055]], "Sb": [[8.383, 12.281, 6.578], [3.414, 2.841, 8.882], [2.448, 2.361, 1.957], [6.541, 13.412, 0.145], [2.113, 3.002, 6.242], [10.448, 13.013, 8.989], [13.209, 11.58, 2.69], [7.728, 8.669, 0.939], [4.814, 11.82, 12.838], [1.007, 13.099, 3.872], [6.146, 5.668, 10.968], [3.746, 4.133, 11.626], [12.724, 7.155, 6.655], [10.26, 5.087, 9.657]], "Te": [[14.324, 3.486, 10.594], [3.299, 0.631, 5.066], [12.187, 4.502, 5.918], [0.559, 0.318, 1.279], [4.511, 7.008, 7.193], [11.864, 6.088, 2.146], [12.505, 9.664, 11.356], [5.604, 6.403, 0.783], [14.379, 11.569, 0.04], [3.888, 9.358, 3.733], [3.065, 8.783, 14.143], [1.127, 6.766, 5.831], [12.539, 2.719, 14.363], [13.176, 6.323, 12.858], [5.725, 1.673, 0.225], [11.208, 13.865, 1.814], [3.787, 11.281, 7.22], [12.179, 13.025, 5.961], [9.321, 8.216, 11.428], [10.522, 9.75, 3.734], [9.815, 10.824, 0.315], [7.258, 11.892, 3.809], [6.233, 9.641, 9.323], [3.943, 12.827, 1.543], [13.025, 14.116, 12.169], [2.024, 4.14, 14.22], [8.784, 0.065, 12.606], [1.689, 11.318, 11.11], [4.797, 4.32, 3.73], [0.462, 3.729, 3.525], [3.183, 0.19, 12.021], [14.12, 10.238, 7.537], [10.065, 2.884, 3.309], [8.566, 6.133, 3.574], [9.24, 4.667, 13.75], [9.599, 8.009, 7.142], [0.079, 8.896, 2.953], [1.456, 7.249, 10.471]]}}, "run_times": ["melt and quench on a learned NEP in LAMMPS, and an anneal on PET-MAD-S 1.6, 6 runs (100 atoms): 1,062 to 1,123 s each on 4 vCPUs (AMD EPYC).", "r²SCAN+rVV10 relaxation in VASP, 6 runs (100 atoms): 468 to 982 s each on 16 vCPUs (AMD EPYC, Intel Xeon).", "r²SCAN response to a field in VASP, with no result, 2 runs: 60 to 72 s each on 16 vCPUs (Intel Xeon).", "r²SCAN+rVV10 elastic constants in VASP, 6 runs (100 atoms): 754 to 1,628 s each on 16 vCPUs (AMD EPYC, Intel Xeon).", "HSE06 levels in VASP, 4 runs (100 atoms): 193 to 250 s each on 16 vCPUs (AMD EPYC, Intel Xeon).", "r²SCAN optical spectrum in VASP, 4 runs (100 atoms): 328 to 545 s each on 16 vCPUs (AMD EPYC, Intel Xeon).", "r²SCAN response to a field in VASP, 2 runs (100 atoms): 2,144 to 2,262 s each on 16 vCPUs (AMD EPYC, Intel Xeon).", "r²SCAN+rVV10 force constants in VASP, 2 runs (100 atoms): 635 to 678 s each on 16 vCPUs (AMD EPYC)."]}